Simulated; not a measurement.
{"formula": "NaCu2RuCl8", "space_group": "P-1", "property": "band gap", "method": {"name": "HSE06, without phonons or spin–orbit coupling", "program": "dft", "known_error": "In our tests on 44 magnetic insulators of 3d metals, HSE06 missed the measured gap, mostly an edge of absorption, by 0.7 eV on average, and was usually too wide."}, "notes": ["Whether the gap is direct is judged in the zone of the magnetic cell, which is twice as large as the crystal's primitive cell and folds its bands.", "The remaining notes are on the crystal's structure and ground state.", "r²SCAN binds monovalent Cu in halides too weakly against divalent Cu and the metal, by 0.3 to 0.5 eV for each Cu atom in our tests against measurement. So it makes the real CuCl, CuBr and CuI unstable, and halides with less Cu too stable.", "r²SCAN+rVV10 can choose the wrong magnetic order, or give one to a crystal that really has none."], "caution": "The crystal's structure or ground state is in some doubt; see the notes after the results.", "structure": {"cell": {"a": 5.947, "b": 6.264, "c": 7.801, "alpha": 70.08, "beta": 89.07, "gamma": 76.84}, "sites": [["Na", "1a", 0, 0, 0], ["Cu", "2i", 0.468, 0.334, 0.1882], ["Ru", "1b", 0, 0, 0.5], ["Cl", "2i", 0.0902, 0.2597, 0.22], ["Cl", "2i", 0.1167, 0.2137, 0.654], ["Cl", "2i", 0.3764, 0.7659, 0.5298], ["Cl", "2i", 0.4493, 0.7275, 0.0745]], "relaxed_in": "r²SCAN+rVV10", "starting_structure": "a calculated one from the Alexandria database"}, "values": {"band_gap_eV": 0.72, "gap_type": "indirect", "least_direct_gap_eV": 0.79}, "ground_state": {"method": "r²SCAN+rVV10", "program": "dft", "energy_above_hull_meV_per_atom": 44, "band_gap_eV": 0.07, "magnetic_order": "antiferromagnetic", "kind_of_order_is_decided_in_this_method": false}, "notes_on_the_results": {"notes": ["The remaining notes are on the crystal's structure and ground state.", "The magnetic order is undecided, since the lowest states are too close to rank with confidence.", "The ground state leaves out spin–orbit coupling, which is strong on Ru, and can change or remove the moments, and with them the order and any gap."]}, "run_times": {"this_property": ["HSE06 single point with band energies, 3 runs (24 atoms, 20 k-points, spin-polarised): from 1.9 min to 2.3 min (both of those: bands at 12 k-points) on 32 vCPUs (Intel Xeon), summing to 6.3 min.", "PBEsol+U single point, 6 runs (24 atoms, 6 k-points, spin-polarised): 14 to 21 s each on 4 vCPUs (Intel Xeon), summing to 1.7 min.", "PBEsol+U search for the lowest filling of the orbitals (24 atoms, 6 k-points, spin-polarised, light settings): 3.3 min on 4 vCPUs (Intel Xeon).", "Together these used 3.7 vCPU-hours."]}}